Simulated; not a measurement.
{"formula": "LaYIrGe2", "space_group": "C2/m", "property": "Mössbauer parameters", "of": {"nucleus": "193Ir"}, "method": {"name": "r²SCAN", "program": "dft", "known_error": "These runs use's own PAW data, which differ from the ground state's."}, "notes": ["Spin–orbit coupling is left out, which can move the gradients at and beside Ir. In our tests it moved some heavy elements' by next to nothing, and Bi's in Bi₂Se₃ by over half."], "structure": {"cell": {"a": 10.981, "b": 4.239, "c": 11.094, "beta": 116.69}, "sites": [["La", "4i", 0.2062, 0, 0.1494], ["Y", "4i", 0.4105, 0, 0.6087], ["Ir", "4i", 0.0552, 0, 0.8018], ["Ge", "4i", 0.1165, 0, 0.6076], ["Ge", "4i", 0.4574, 0, 0.0875]], "relaxed_in": "r²SCAN", "starting_structure": "a calculated one from the Open Quantum Materials Database"}, "values": {"sites": {"Ir": {"isomer_shift_mm_per_s": 0.79, "quadrupole_splitting_mm_per_s": 6.15, "Vzz_1e21_V_per_m2": 39.9, "asymmetry": 0.08, "Vzz_axis": "at 88° to its shortest bond (to Ge)"}}}, "ground_state": {"method": "r²SCAN", "program": "dft", "energy_above_hull_meV_per_atom": 21, "magnetic_order": "none"}, "notes_on_the_results": {"notes": ["The parameters are for atoms at rest. Velocities are for the γ ray of 73 keV. The splitting has the sign of eQVzz, for the ground level's tabulated quadrupole moment Q of +751 mb (Stone, IAEA, INDC(NDS)-0833, 2021).", "By Löwdin's projections in the DFT code, Ir's d orbitals hold 8.12 electrons, and dxy + dx²−y² − (dxz + dyz)/2 − dz² is −0.14, with z along the axis of Vzz. These counts move charge from anions to cations, so they compare only between sites with like neighbours, and to about 0.03 electron. A positive imbalance makes Vzz more positive, but uneven p orbitals, which aren't counted, often outweigh it.", "The isomer shift is against Ir metal, from the density at the nucleus by a straight line that is fitted to the measured shifts of 7 sites. So few sites make the known error itself unsure, and five of them are complex ions, which we calculated in salts of our own choice."]}, "run_times": {"this_property": ["r²SCAN single point with electric field gradients (10 atoms, 1,800 k-points): 51 s on 16 vCPUs (Intel Xeon).", "r²SCAN single point with electric field gradients on a coarser k-mesh as a check (10 atoms, 960 k-points): 2.5 min on 4 vCPUs (Intel Xeon).", "r²SCAN single point (10 atoms, 450 k-points): 24 s on 16 vCPUs (AMD EPYC).", "Together these used 30 vCPU-minutes."]}}